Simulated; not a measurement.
{"formula": "Tl2Cu2SnS4", "space_group": "Ibam", "property": "relaxed structure and ground state", "method": {"name": "PBE0", "program": "dft", "in_general": "The crystal is relaxed with density functional theory in a plane-wave PAW code, using PBE0, a hybrid functional with a quarter of exact exchange, with spin. DFT starts from a learned potential's guess (PET-MAD or PET-OMat) where that lies near the starting structure, and from the starting structure too where the guess goes far. A few collinear magnetic orders are tried wherever a moment survives, and the relaxation keeps the starting symmetry unless such an order lowers it. All this is at 0 K, for perfectly ordered crystals, without zero-point energy, spin–orbit coupling, a Hubbard U or long-range dispersion forces. Here r²SCAN relaxes each crystal first and searches its magnetic orders. PBE0 then relaxes it again on a coarser k-mesh, and its energy is corrected to the usual mesh by the change that r²SCAN shows between the two. In HSE06, where we tested it, that leaves an error of about 2 meV per atom in an insulator, and up to 20 in a metal. Where both functionals give a crystal no moments and a gap of over 0.15 eV, and r²SCAN shows that the coarser mesh displaces its structure, that is corrected in the same way.", "caveats": ["Spin–orbit coupling, which is left out, may narrow this gap. In our tests on 202 insulators with thallium, pooled over methods from PBE and r²SCAN to hybrids and G₀W₀, it took 0.15 eV off the gap in the median, and up to 1.0."]}, "values": {"volume_Å3_per_atom": 23.39, "density_g_per_cm3": 6.18, "formation_energy_eV_per_atom": -0.422, "band_gap_eV": 1.94, "least_direct_gap_eV": 2.44, "magnetic_order": "none"}, "structure": {"cell": {"a": 5.385, "b": 11.477, "c": 13.624}, "sites": [["Tl", "8j", 0.2374, 0.3793, 0], ["Cu", "8g", 0, 0.2775, 0.25], ["Sn", "4a", 0, 0, 0.25], ["S", "16k", 0.2279, 0.1289, 0.1447]], "relaxed_in": "PBE0", "starting_structure": "a measured one from the Crystallography Open Database", "before_relaxation": {"space_group": "Ibam", "cell": {"a": 5.379, "b": 11.268, "c": 13.413}, "sites": [["Tl", "8j", 0.2345, 0.3784, 0], ["Cu", "8g", 0, 0.2809, 0.25], ["Sn", "4a", 0, 0, 0.25], ["S", "16k", 0.2309, 0.1283, 0.1415]]}}, "measured": ["Measured at 175 K: a = 5.379 Å, b = 11.268 Å and c = 13.413 Å (McGuire et al., Chemistry of Materials, 2005; COD 4000522). The relaxed volume is 3.6% larger. In the measured cell, the relaxed fractional coordinates put every atom within 0.05 Å of its measured place."], "notes_on_the_results": {"notes": ["Relaxed Tl₂Cu₂SnS₄: space group Ibam, 18 atoms in the primitive cell, 23.39 Å³ per atom, 6.18 g/cm³", "Neighbours: Tl has 8 S (2 at 3.30, 2 at 3.38 and 4 at 3.48 Å) and 1 Tl at 3.77 Å [TlS₈ cube]. Cu has 4 S (2 at 2.32 and 2 at 2.54 Å) and 2 Cu at 2.77 Å [CuS₄ tetrahedron, angles 96 to 125°]. Sn has 4 S at 2.40 Å [SnS₄ tetrahedron, angles 104 to 118°]. S has 2 Cu at 2.32 and 2.54 Å, 1 Sn at 2.40 Å and 4 Tl (1 at 3.30, 1 at 3.38 and 2 at 3.48 Å). The shortest Cu–Sn distance is 3.19 Å, Tl–Cu 3.82 Å and Tl–Sn 3.94 Å.", "Formation energy: −0.422 eV per atom, from hcp Tl (space group P6_3/mmc), fcc Cu (space group Fm-3m), grey Sn (space group Fd-3m) and orthorhombic S₈ (space group Fddd).", "Magnetism: no moments. No lower state with moments came from a search in r²SCAN, or from a start with high spins in PBE0.", "r²SCAN had relaxed the crystal to 23.01 Å³ per atom.", "Band gap (PBE0): 1.94 eV, indirect, from a point near k = (0.35, 0, 0) to Γ. The least direct gap is 2.44 eV, at Γ. Spin–orbit coupling, which is left out, may narrow this gap. In our tests on 202 insulators with thallium, pooled over methods from PBE and r²SCAN to hybrids and G₀W₀, it took 0.15 eV off the gap in the median, and up to 1.0. On this structure r²SCAN's gap is 0.63 eV, and its least direct gap is 0.95 eV. Here k is in the reciprocal axes of the conventional cell."]}, "run_times": {"this_calculation": ["r²SCAN single point, 3 runs (18 atoms): from 15 s (24 k-points, spin-polarised) to 33 s (192 k-points) on 4 vCPUs (Intel Xeon), summing to 64 s.", "r²SCAN single point (18 atoms, 192 k-points): 18 s on 16 vCPUs (Intel Xeon).", "r²SCAN relaxation, 2 runs (18 atoms): 22 s (135 k-points, 2 steps) and 2.5 min (72 k-points, 8 steps) on 4 vCPUs.", "PBE0 single point, 3 runs (18 atoms): from 48 s (45 k-points) to 1.7 min (24 k-points, spin-polarised) on 16 vCPUs (AMD EPYC), summing to 3.4 min.", "PBE0 single point, 2 runs (18 atoms, 24 k-points): 3.2 min and 6.0 min (spin-polarised) on 16 vCPUs.", "PBEsol+U single point (18 atoms, 16 k-points, spin-polarised): 21 s on 4 vCPUs (Intel Xeon Platinum 8375C).", "PBE0 relaxation (18 atoms, 24 k-points, 6 steps): 80 s on 16 vCPUs (AMD EPYC).", "r²SCAN single point with band energies (18 atoms, 72 k-points, bands at 72 k-points): 11 s on 16 vCPUs (AMD EPYC).", "r²SCAN single point with band energies (18 atoms, 72 k-points, bands at 11 k-points): 26 s on 4 vCPUs (Intel Xeon).", "PBE0 single point with band energies (18 atoms, 45 k-points, bands at 2 k-points): 48 s on 16 vCPUs (AMD EPYC).", "Together these used 4.4 vCPU-hours."]}}